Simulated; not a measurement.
{"material": "amorphous SiO₂/largely crystalline HfO₂ with an oxide layer of 75% Rb and 25% Ti", "family": "dipole layers between amorphous silica and largely crystalline hafnia", "design": {"dopant": "Ti", "codopant": "Rb", "share": 75}, "added_cations_1e14_per_cm2": {"Rb": 5.44, "Ti": 1.81}, "method": "Learned potentials made this structure. NEP89 quenched the two films, and PET-MAD relaxed them, and then, with every mass set to 25 u, melted the middle of the stack at 5000 K, held it at 3200 K for 4.5 ps, cooled it to 1400 K in 9 ps and then to 100 K, and relaxed it. r²SCAN at 500 eV (PAW, Γ point, dipole correction) then relaxed it for up to 12 steps, towards 0.12 eV/Å. Atoms tagged 0 stayed where the potentials put them, and those tagged 2 moved as one body. The undoped stacks' and crystalline oxides' values were calculated beforehand in the DFT code, with the same PAW files. A threshold shift is the vacuum step of a blank, which is the same stack with a layer of HfO₂, less this stack's.", "check_against_measurements": "This method missed its check: for six elements, differences between mean shifts were 0.32 V off, where 0.25 was allowed and predicting no change gives 0.44. That supports a large change's direction, and not its size. The other quantities are unchecked. No measured shift was compared for Rb. Measured with Ti alone, in other stacks: about +0.25 V for 1 nm of its oxide (Maeng et al., Applied Physics Letters 96, 082905, 2010).", "limits": "There is no silicon channel, gate metal or fixed charge, and the layer was put at the interface by hand. The potentials have no explicit long-range electrostatics. PET-MAD's energies favour large dipoles more than r²SCAN's do, so it probably exaggerates differences between layers. The slab's free faces can set its gap. The melt's height is fixed by an assumed volume for each oxide, which the added thickness mostly repeats.", "note": "This is one small glass. Its step scatters from glass to glass by 0.6 to 1.2 V, depending on the layer, so only the mean of many is a prediction. A state's shares are as the DFT code divides it among the atoms, and another division would give other shares.", "zero_of_the_shifts": "The blank only adds HfO₂ to HfO₂, which should shift nothing, yet its vacuum step lies 0.26 ± 0.05 V from that of the stack with no layer, for an unknown cause. So the zero of these shifts is unsure by about that much, and those from the blank were mostly more negative than the measured ones.", "threshold_shift_of_all_cells_V": {"mean": -1.564, "standard_error": 0.106, "cells": 126, "mean_from_the_stack_with_no_layer": -1.302}, "r2SCAN": {"vacuum_step_hafnia_less_silica_eV": -1.376, "slab_gap_eV": 3.119, "highest_filled_state_shares": {"Si": 0.05, "O": 0.94, "Hf": 0.0, "Rb": 0.01, "Ti": 0.0}, "lowest_empty_state_shares": {"Si": 0.0, "O": 0.25, "Hf": 0.15, "Rb": 0.0, "Ti": 0.59}, "threshold_shift_V": -0.097, "largest_force_left_eV_per_angstrom": 0.247, "dopants": {"Rb": {"effective_coordination_number": 5.28, "oxygen_bond_angstrom": 2.95, "share_of_its_oxygens_on_Si": 0.57, "share_of_its_oxygens_on_Hf": 0.52}, "Ti": {"effective_coordination_number": 4.57, "oxygen_bond_angstrom": 1.893, "share_of_its_oxygens_on_Si": 0.3, "share_of_its_oxygens_on_Hf": 0.8}}, "Si_O_Si_bridges": 45, "oxygens_on_one_Si": 6, "O_O_bonds": 0}, "structure_from_the_learned_potentials": {"cell_angstrom": [10.5, 10.5, 29.0], "elements": "Si Si O O O O O Si O O Si O O O Si O O O Si O O Si Si O O O O Si O O O O Si O Si O Si O Si O O O O O Si O Si Si Si O O Si Si O O O O O O Si O O O O O Si O Si Si O Si O O O O Hf O Hf Hf Hf O O O O O O Hf Hf Hf O O O Hf Hf Hf O O O O O Hf O O O O Hf Hf O O Hf O Hf O O O Hf Hf O O O Hf Hf O O Hf O Hf Hf O Hf O Hf O O O O O O O O O O O O O Rb Rb O O Rb O O Rb Ti Rb O O Rb Ti", "tags": "000111010100000011001001000110110001111011011111100000000101101100010110222122122112112112122112112122221111222212121212121111222122111111112222111111111111111", "positions_angstrom": [[7.484, 8.54, 6.078], [7.099, 0.85, 6.067], [1.597, 6.34, 5.736], [2.956, 10.197, 12.235], [5.213, 4.323, 12.077], [6.589, 2.647, 10.633], [4.735, 9.194, 8.745], [3.222, 8.628, 11.642], [6.748, 2.186, 5.201], [10.006, 1.966, 11.135], [2.865, 2.581, 6.203], [6.34, 3.605, 7.311], [8.898, 7.745, 6.125], [1.711, 3.65, 5.767], [1.023, 4.974, 6.378], [5.766, 0.5, 6.967], [2.682, 4.971, 12.536], [9.925, 6.365, 15.573], [5.43, 6.338, 5.842], [4.28, 2.982, 5.563], [5.355, 0.749, 11.867], [6.027, 9.98, 8.217], [9.657, 0.68, 7.897], [8.368, 5.204, 14.0], [5.428, 6.012, 7.457], [2.886, 7.628, 7.693], [1.308, 4.886, 7.98], [3.851, 3.868, 12.905], [1.298, 6.144, 10.442], [9.919, 5.189, 6.186], [6.566, 0.313, 9.449], [0.231, 5.926, 12.912], [6.574, 5.019, 8.094], [10.076, 2.051, 8.691], [5.82, 3.424, 5.77], [1.65, 3.058, 10.027], [6.589, 1.043, 10.856], [3.322, 2.375, 12.398], [1.612, 6.122, 12.052], [6.456, 7.503, 5.412], [3.501, 1.216, 10.073], [9.992, 4.481, 9.753], [7.07, 8.876, 7.626], [4.678, 8.154, 11.925], [5.594, 3.923, 10.559], [6.445, 4.996, 9.7], [9.955, 5.369, 14.242], [3.747, 0.98, 11.67], [9.507, 0.336, 10.954], [3.097, 2.569, 7.803], [2.08, 8.963, 5.607], [1.762, 10.338, 6.437], [2.645, 7.499, 6.088], [8.332, 1.097, 7.087], [2.472, 10.2, 7.881], [7.482, 9.965, 5.267], [10.321, 6.966, 8.137], [2.636, 8.694, 10.109], [4.007, 6.961, 5.399], [0.465, 5.69, 9.126], [2.157, 7.603, 12.435], [2.395, 1.121, 5.682], [9.434, 10.344, 9.318], [4.2, 3.709, 9.789], [0.201, 0.15, 6.767], [9.241, 6.435, 7.015], [7.943, 5.784, 7.707], [0.034, 2.926, 9.928], [3.154, 8.936, 8.615], [10.186, 9.819, 11.908], [3.062, 2.631, 9.393], [5.884, 4.93, 5.114], [5.611, 4.268, 21.869], [5.614, 7.769, 21.863], [8.139, 0.775, 22.064], [0.117, 7.6, 19.794], [8.136, 7.773, 22.06], [4.355, 0.768, 23.447], [4.303, 0.259, 20.193], [9.604, 4.271, 23.458], [2.885, 7.765, 22.054], [5.816, 5.242, 15.705], [4.153, 7.946, 18.11], [0.364, 0.781, 21.865], [2.213, 5.723, 16.706], [3.508, 2.834, 16.772], [4.356, 4.266, 23.452], [7.467, 2.797, 18.244], [2.622, 9.534, 17.761], [5.645, 2.52, 23.826], [7.164, 7.165, 17.98], [0.36, 4.269, 21.875], [9.605, 7.772, 23.447], [8.233, 5.661, 18.864], [0.33, 4.36, 19.715], [3.205, 2.514, 23.881], [2.901, 4.304, 19.032], [1.487, 7.929, 18.347], [0.396, 9.523, 23.81], [3.853, 2.271, 20.075], [1.773, 9.519, 22.342], [0.362, 7.767, 21.865], [2.889, 0.772, 22.056], [3.206, 9.516, 23.868], [8.711, 1.23, 18.441], [10.288, 0.821, 19.524], [4.861, 4.067, 19.924], [4.269, 3.624, 14.415], [8.455, 6.027, 23.88], [9.608, 0.773, 23.45], [5.615, 0.779, 21.867], [1.769, 2.519, 22.355], [8.124, 4.524, 17.199], [5.644, 9.52, 23.814], [2.542, 9.549, 15.909], [7.021, 6.021, 22.352], [2.559, 2.362, 18.399], [8.136, 4.272, 22.072], [8.968, 3.74, 19.453], [3.206, 6.022, 23.878], [5.712, 7.549, 19.457], [7.023, 9.523, 22.35], [1.088, 2.467, 20.155], [4.335, 6.124, 19.909], [7.548, 6.162, 15.711], [9.894, 9.43, 19.82], [4.353, 7.766, 23.442], [1.768, 6.016, 22.354], [8.457, 9.522, 23.878], [2.828, 6.355, 18.555], [0.395, 6.023, 23.826], [7.021, 2.523, 22.357], [2.661, 9.651, 20.249], [5.931, 9.489, 19.971], [6.782, 5.909, 20.246], [3.957, 0.52, 18.241], [6.45, 2.333, 16.42], [7.1, 7.835, 15.006], [9.434, 6.135, 20.417], [1.564, 6.107, 20.233], [8.457, 2.521, 23.886], [5.644, 6.02, 23.819], [0.397, 2.518, 23.829], [2.885, 4.268, 22.069], [0.285, 4.141, 14.928], [7.458, 2.681, 13.656], [0.337, 8.831, 14.279], [7.938, 0.547, 11.553], [1.241, 0.644, 18.157], [1.867, 1.658, 14.789], [10.305, 5.922, 18.211], [5.616, 4.077, 18.111], [6.512, 9.891, 16.76], [5.12, 3.59, 16.226], [7.334, 7.93, 12.132], [6.576, 2.685, 20.084], [0.786, 3.528, 17.769], [4.168, 7.343, 14.717], [0.584, 5.018, 16.641]]}, "structure_after_r2SCAN": {"cell_angstrom": [10.5, 10.5, 29.0], "elements": "Si Si O O O O O Si O O Si O O O Si O O O Si O O Si Si O O O O Si O O O O Si O Si O Si O Si O O O O O Si O Si Si Si O O Si Si O O O O O O Si O O O O O Si O Si Si O Si O O O O Hf O Hf Hf Hf O O O O O O Hf Hf Hf O O O Hf Hf Hf O O O O O Hf O O O O Hf Hf O O Hf O Hf O O O Hf Hf O O O Hf Hf O O Hf O Hf Hf O Hf O Hf O O O O O O O O O O O O O Rb Rb O O Rb O O Rb Ti Rb O O Rb Ti", "tags": "000111010100000011001001000110110001111011011111100000000101101100010110222122122112112112122112112122221111222212121212121111222122111111112222111111111111111", "positions_angstrom": [[7.484, 8.54, 6.078], [7.099, 0.85, 6.067], [1.597, 6.34, 5.736], [2.988, 10.218, 12.237], [5.213, 4.377, 12.029], [6.575, 2.663, 10.59], [4.735, 9.194, 8.745], [3.27, 8.668, 11.599], [6.748, 2.186, 5.201], [10.023, 1.988, 11.131], [2.865, 2.581, 6.203], [6.34, 3.605, 7.311], [8.898, 7.745, 6.125], [1.711, 3.65, 5.767], [1.023, 4.974, 6.378], [5.766, 0.5, 6.967], [2.641, 4.98, 12.499], [9.69, 6.982, 15.202], [5.43, 6.338, 5.842], [4.28, 2.982, 5.563], [5.378, 0.801, 11.899], [6.027, 9.98, 8.217], [9.657, 0.68, 7.897], [8.294, 5.471, 13.738], [5.428, 6.012, 7.457], [2.886, 7.628, 7.693], [1.308, 4.886, 7.98], [3.852, 3.938, 12.855], [1.366, 6.183, 10.386], [9.919, 5.189, 6.186], [6.559, 0.3, 9.464], [0.215, 6.054, 12.761], [6.574, 5.019, 8.094], [10.076, 2.051, 8.691], [5.82, 3.424, 5.77], [1.662, 3.051, 10.017], [6.594, 1.065, 10.856], [3.344, 2.429, 12.378], [1.648, 6.19, 11.999], [6.456, 7.503, 5.412], [3.54, 1.226, 10.078], [10.017, 4.5, 9.765], [7.07, 8.876, 7.626], [4.752, 8.26, 11.82], [5.591, 3.945, 10.522], [6.456, 5.024, 9.696], [9.857, 5.752, 14.102], [3.767, 1.016, 11.684], [9.514, 0.37, 10.935], [3.097, 2.569, 7.803], [2.08, 8.963, 5.607], [1.762, 10.338, 6.437], [2.645, 7.499, 6.088], [8.332, 1.097, 7.087], [2.472, 10.2, 7.881], [7.482, 9.965, 5.267], [10.321, 6.966, 8.137], [2.616, 8.732, 10.101], [4.007, 6.961, 5.399], [0.483, 5.705, 9.12], [2.247, 7.635, 12.419], [2.395, 1.121, 5.682], [9.414, 10.352, 9.308], [4.2, 3.731, 9.758], [0.201, 0.15, 6.767], [9.241, 6.435, 7.015], [7.943, 5.784, 7.707], [0.047, 2.938, 9.917], [3.154, 8.936, 8.615], [10.197, 9.825, 11.846], [3.075, 2.629, 9.39], [5.884, 4.93, 5.114], [5.282, 5.377, 21.846], [5.284, 8.878, 21.84], [7.81, 1.884, 22.04], [-0.184, 8.714, 19.75], [7.807, 8.882, 22.037], [4.025, 1.877, 23.423], [3.992, 1.414, 20.19], [9.275, 5.38, 23.435], [2.555, 8.874, 22.03], [5.488, 5.853, 15.365], [3.865, 9.053, 18.15], [0.035, 1.89, 21.842], [1.882, 6.841, 16.657], [3.152, 3.9, 16.692], [4.027, 5.375, 23.429], [7.175, 3.854, 18.304], [2.37, 10.62, 17.765], [5.315, 3.629, 23.803], [6.902, 8.582, 18.305], [0.031, 5.378, 21.852], [9.276, 8.881, 23.424], [7.857, 6.893, 18.756], [-0.074, 5.484, 19.696], [2.876, 3.623, 23.858], [2.72, 5.423, 18.913], [1.197, 9.03, 18.326], [0.067, 10.632, 23.786], [3.554, 3.42, 20.084], [1.444, 10.628, 22.319], [0.033, 8.876, 21.842], [2.559, 1.881, 22.033], [2.877, 10.625, 23.844], [8.469, 2.319, 18.469], [10.061, 1.924, 19.513], [4.604, 5.208, 19.864], [4.301, 3.712, 14.353], [8.126, 7.136, 23.857], [9.279, 1.882, 23.427], [5.286, 1.888, 21.844], [1.44, 3.628, 22.332], [7.749, 5.703, 17.107], [5.315, 10.629, 23.791], [2.356, 10.536, 15.914], [6.692, 7.13, 22.329], [2.291, 3.485, 18.384], [7.807, 5.381, 22.049], [8.584, 4.915, 19.372], [2.877, 7.13, 23.855], [5.361, 8.713, 19.586], [6.694, 10.632, 22.327], [0.785, 3.608, 20.149], [3.993, 7.227, 19.937], [7.348, 6.543, 15.278], [9.641, 10.546, 19.809], [4.024, 8.875, 23.419], [1.439, 7.125, 22.331], [8.128, 10.631, 23.855], [2.54, 7.447, 18.537], [0.066, 7.132, 23.803], [6.691, 3.632, 22.334], [2.355, 10.774, 20.232], [5.622, 10.655, 20.05], [6.419, 6.92, 20.2], [3.666, 1.65, 18.245], [6.281, 3.167, 16.512], [7.009, 8.345, 14.974], [9.086, 7.266, 20.31], [1.229, 7.176, 20.181], [8.128, 3.63, 23.863], [5.315, 7.129, 23.795], [0.067, 3.627, 23.806], [2.556, 5.377, 22.046], [0.135, 4.736, 15.089], [7.242, 2.906, 13.694], [0.579, 9.236, 14.217], [7.955, 0.601, 11.545], [0.976, 1.757, 18.118], [1.632, 2.427, 14.778], [9.954, 7.032, 18.076], [5.352, 5.04, 18.038], [6.768, 10.772, 16.755], [4.878, 4.305, 16.153], [7.425, 8.11, 11.874], [6.279, 3.732, 20.107], [0.496, 4.641, 17.839], [4.172, 8.372, 14.817], [0.311, 6.031, 16.61]]}, "run_times": ["melt and quench of 2 cells with the learned potential PET-MAD, 64 runs (159 atoms): 2,963 to 5,869 s each on 4 vCPUs (AMD EPYC, Intel Xeon).", "r²SCAN relaxation, 126 runs (159 atoms): 98 to 1,283 s each on 16 vCPUs (AMD EPYC, Intel Xeon).", "HSE06 single point, 4 runs (159 atoms): 597 to 708 s each on 16 vCPUs (AMD EPYC)."]}